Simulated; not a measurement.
{"formula": "Y4InGa3", "space_group": "Pmm2", "property": "magnetic ground state among collinear orders", "method": {"name": "r²SCAN", "program": "dft", "known_error": "On metals with no moment on V to Ni or in an f shell in our tests, it told rightly whether a magnet has a net moment or is an antiferromagnet in 4 of 7, gave moments to 7 of 18 that have no magnetic order, and made weak magnets' moments several times too large. Its competing phases and elements may have used any of our builds. Put on one zero, their energies agreed within 0.13 meV per atom in nine of ten, but about one magnetic run in fifty ended in another state."}, "notes": ["The moments are spins alone, and a site's is that within a sphere whose radius is about 0.4 of its atom's shortest bond.", "A label such as Y1 counts that element's sites, in the structure's order.", "The polarisation is averaged over about 0.1 eV."], "caution": "Some of these results are doubtful; see the notes after them.", "values": {"magnetic_order": "ferromagnetic", "kind_of_order_is_decided_in_this_method": true, "net_moment_μB_per_formula_unit": 0.97, "magnetisation_T": 0.057, "site_moments_μB": {"Y1": 0.1, "Y2": 0.08, "Y3": 0.09, "Y4": 0.1}, "spin_polarisation_at_fermi_level_percent": 39, "list_of_orders": [{"order": "parallel spins", "energy_meV_per_magnetic_atom": 0}, {"order": "no moments", "energy_meV_per_magnetic_atom": 10.3}]}, "structure": {"cell": {"a": 4.136, "b": 4.383, "c": 11.03}, "sites": [["Y", "1a", 0, 0, 0], ["Y", "1b", 0, 0.5, 0.4866], ["Y", "1c", 0.5, 0, 0.2689], ["Y", "1d", 0.5, 0.5, 0.7771], ["In", "1a", 0, 0, 0.7072], ["Ga", "1b", 0, 0.5, 0.2063], ["Ga", "1c", 0.5, 0, 0.5464], ["Ga", "1d", 0.5, 0.5, 0.0601]], "relaxed_in": "r²SCAN", "starting_structure": "a calculated one from the Alexandria database"}, "ground_state": {"method": "r²SCAN", "program": "dft", "energy_above_hull_meV_per_atom": 18}, "notes_on_the_results": {"notes": ["By their coarse meshes of k-points, the list's energies can be several meV off.", "DFT often gives a metal weak moments that the real one lacks, so this one's may not be real.", "This is the lowest state found from nine collinear starts. The list's distances and energies, per Y, are from rougher runs with fewer k-points, on the structure relaxed from parallel spins. With the two compared states relaxed and with the full k-points, the best other state lies 8.7 meV per Y higher."]}}